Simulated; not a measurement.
{"formula": "Cu3(PO4)2", "space_group": "P-3m1", "property": "effective masses", "method": {"name": "r²SCAN without spin–orbit coupling or phonons, as the bare bands' conductivity masses, averaged over each edge's carriers at 300 K", "program": "The DFT code and BoltzTraP2 26.3.1"}, "notes": ["A carrier's mass is the harmonic mean over directions.", "The distance to the next band is the least at one k-point, among the states within 0.1 eV of the edge.", "A density-of-states mass is that of one band with both spins which would hold as many carriers.", "The moments are held in their order, which a real crystal may have lost at 300 K. Another order, even of nearly the same energy, can halve or double a heavy mass.", "The remaining notes are on the crystal's structure and ground state.", "r²SCAN can choose the wrong magnetic order, or give one to a crystal that really has none."], "caution": "Some of these results are doubtful; see the notes after them.", "structure": {"cell": {"a": 6.514, "c": 4.782}, "sites": [["Cu", "3e", 0.5, 0, 0], ["P", "2d", "1/3", "2/3", 0.3692], ["O", "2d", "1/3", "2/3", 0.6816], ["O", "6i", 0.2078, 0.7922, 0.2263]], "relaxed_in": "r²SCAN", "starting_structure": "a calculated one from the Open Quantum Materials Database"}, "values": {"electron_mass_mₑ": 14, "electron_masses_by_direction_mₑ": {"in the ab plane": 11, "along c": 30}, "electron_density_of_states_mass_mₑ": 10, "effective_density_of_conduction_states_at_300_K_per_cm3": 8.2e+20, "conduction_bottom_at": "H", "distance_to_the_next_conduction_band_of_its_spin_eV": 0.07, "distance_to_the_conduction_bottom_of_the_other_spin_eV": 2.8, "hole_mass_mₑ": 2.8, "hole_masses_by_direction_mₑ": {"in the ab plane": 2.0, "along c": 12}, "hole_density_of_states_mass_mₑ": 2.0, "effective_density_of_valence_states_at_300_K_per_cm3": 6.9e+19, "valence_top_at": "Γ", "distance_to_the_next_valence_band_of_its_spin_eV": 0.31, "distance_to_the_valence_top_of_the_other_spin_eV": 0.27}, "ground_state": {"method": "r²SCAN", "program": "dft", "energy_above_hull_meV_per_atom": 128, "magnetic_order": "ferromagnetic", "kind_of_order_is_decided_in_this_method": false}, "notes_on_the_results": {"notes": ["The gap of these bands, 1.07 eV, is well under HSE06's, 3.40, but HSE06 can overstate the gaps of such compounds, so either may be the nearer.", "The remaining notes are on the crystal's structure and ground state.", "The crystal lies 128 meV per atom above another structure of this formula, one from the Materials Project in space group P-1.", "The magnetic order is undecided, since the lowest states are too close to rank with confidence.", "The gap depends on the order: in r²SCAN and on the same k-points, another state, with opposed spins and no net moment, has a gap that is 0.24 eV wider.", "Without a U, the gap in r²SCAN of a compound with moments on an open d shell can be several times too narrow."], "on_the_method": {"known_error": "We have no test on magnets or on bands as narrow as its electrons', whose masses depend strongly on the functional, and whose real carriers often hop as small polarons."}}, "run_times": {"this_property": ["r²SCAN single point with band energies, 4 runs (13 atoms, 288 k-points, spin-polarised): from 12 s (bands at 53 k-points) to 41 s (bands at 161 k-points) on 16 vCPUs, summing to 1.9 min.", "BoltzTraP2, band interpolation and Boltzmann transport (13 atoms, 9 bands, 174 irreducible k-points): 4 s on 4 vCPUs (AMD EPYC).", "Together these used 31 vCPU-minutes."]}}